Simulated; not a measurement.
{"formula": "Ba3Cr(BO3)3", "space_group": "R-3", "property": "magnetic ordering temperature, exchange couplings and magnons", "method": {"name": "r²SCAN+U (U = 1 eV on Cr) fit to collinear orders' energies, with a classical Monte Carlo", "program": "The DFT code and UppASD 6.0.2", "known_error": "On oxides and fluorides with a U it was mostly too low, and came within a quarter of the measured ordering temperature for 7 of 9 in our first test but only 1 of 11 in a second, where it gave 0.1 to 2 times the measured one, and it was far too high for a ferromagnetic iodide."}, "notes": ["These values belong to the calculated collinear order, which may well not be the real one, and another order would have others.", "The couplings are from the energies of collinear orders, with the relaxed crystal held. 13 runs were made, in cells of up to 64 atoms. The k-meshes have 12 to 27 points.", "The model leaves out anisotropy, which can hold a collinear order against a small gain.", "The Curie–Weiss temperature is much rougher than an ordering temperature, and can have the wrong sign where couplings compete.", "A coupling's neighbours are the number of such pairs that an atom of its first site has, on average.", "With the same couplings, quantum spins S would have mean-field and Curie–Weiss temperatures (S + 1)/S times as large as these classical ones.", "With a U the couplings and magnons may still be too strong. Classical spins order too low, which can hide that in the temperature.", "An element's sites are numbered as they come in the structure.", "The remaining notes are on the crystal's structure and ground state.", "In our tests on oxides, the gap in r²SCAN with a U missed measured ones by 0.5 eV on average, and was about as often too wide as too narrow.", "r²SCAN+U can choose the wrong magnetic order, or give one to a crystal that really has none."], "caution": "Some of these results are doubtful; see the notes after them.", "structure": {"cell": {"a": 12.611, "c": 9.172}, "sites": [["Ba", "18f", 0.0382, 0.4714, 0.3024], ["Cr", "3a", 0, 0, 0], ["Cr", "3b", 0, 0, 0.5], ["B", "18f", 0.0521, 0.1764, 0.233], ["O", "18f", 0.0141, 0.2564, 0.19], ["O", "18f", 0.0266, 0.8876, 0.137], ["O", "18f", 0.0457, 0.1491, 0.3807]], "relaxed_in": "r²SCAN+U (U = 1 eV on Cr)", "starting_structure": "a guess, made by putting other elements into another crystal's structure, and relaxing or resizing it with learned potentials"}, "values": {"curie_temperature_K": null, "mean_field_temperature_K": null, "curie_weiss_temperature_K": 5.2, "model_keeps_the_order": false, "magnon_bandwidth_meV": null, "mean_spins_with_what_they_induce_μB": {"Cr1": 3.0, "Cr2": 3.0}, "chief_couplings": [{"pair": "Cr1–Cr2", "distance_Å": 4.59, "neighbours": 2, "J_meV": 0.69}, {"pair": "Cr1–Cr2", "distance_Å": 7.44, "neighbours": 6, "J_meV": 0.0}, {"pair": "Cr1–Cr1", "distance_Å": 7.9, "neighbours": 6, "J_meV": 0.0}]}, "ground_state": {"method": "r²SCAN+U", "program": "dft", "energy_above_hull_meV_per_atom": 0, "magnetic_order": "ferromagnetic", "kind_of_order_is_decided_in_this_method": false}, "notes_on_the_results": {"notes": ["They are fitted to E = −Σ J e·e over pairs of unit vectors, so a positive J favours parallel spins. There are 6 couplings, out to 9.2 Å, which take in those of longer bonds. Of the couplings, 3 are too small to tell from none, and taken as none. The fit misses the energies by 0.00 meV per spin, where those energies span 1.4 meV per spin.", "All of one atom's couplings add up to: Cr1 +1.34, Cr2 +1.37 meV.", "Cooled in UppASD, the model ends in a spiral or canted state, 0.01 meV per spin below this order. That gain is 1.9% of the cooled state's energy. In that state the Cr1–Cr2 pairs at 7.44 Å that are parallel in this order have a mean cosine of −0.50, and the Cr1–Cr1 pairs at 7.90 Å that are parallel in this order have a mean cosine of −0.50.", "In a classical Monte Carlo (UppASD) the cooled state orders at 0.51 K, against 5.3 K in mean field. Since that state isn't the collinear order that was calculated, neither of its temperatures is given as a value. Its couplings of over a twentieth of the strongest join the spins only into chains. The Monte Carlo's figure then rests on what little holds the order together, and on the shape of the sample that was simulated, so it isn't given as a value. Whether and where the real crystal orders would also depend on quantum fluctuations and on the anisotropy, which is left out.", "The remaining notes are on the crystal's structure and ground state.", "The magnetic order is undecided, since the lowest states are too close to rank with confidence."]}, "run_times": {"this_property": ["r²SCAN+U single point, 13 runs (spin-polarised): from 10 s (32 atoms, 3×3×3 k-mesh) to 40 s (64 atoms, 18 k-points) on 16 vCPUs (AMD EPYC), summing to 5.7 min.", "UppASD, classical Heisenberg Monte Carlo temperature scan with the model's ground state (2 spins and 11 couplings per cell, supercells of some thousands of spins): 23 s on 16 vCPUs (AMD EPYC).", "Together these used 97 vCPU-minutes."]}}